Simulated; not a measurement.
{"conductor": "NbP (TaAs type)", "space_group": "I4_1md (109)", "shape": "a free-standing (100) film", "atoms_in_the_bare_cut's_repeat": "Nb8P8", "cover_on_the_upper_face": "N", "nominal_thickness_nm_at_r²SCAN's_lattice": 0.67, "series": ["The (100) films of NbP (TaAs type), with N on the upper face", "Covers on the 0.67 nm (100) film of NbP (TaAs type)"], "about": "The ballistic conductance counts the channels that are open along the current, with the atoms at rest. It's the most that this perfect periodic structure could pass, with ideal contacts, and isn't a resistivity: a real line conducts far less once it's longer than a mean free path, and roughness can scatter its surface's states most.", "method": "Plane-wave PAW DFT in VASP, in r²SCAN, PBEsol, RPBE and PBEsol+SOC, at 450 eV, with the datasets N, P and Nb_pv, about 13 Å of vacuum and no dipole correction. The structure is r²SCAN's, and in PBEsol and RPBE it's scaled evenly to that method's own bulk volume, without being relaxed again. PBEsol+SOC adds spin–orbit coupling to PBEsol's converged potential, without further self-consistency. The self-consistent run, which gives the work function, has a Gaussian smearing of 0.06 eV, and k-points that span 60 Å or more. In its fixed potential we took the bands and their slopes at 90 k-points in r²SCAN. Our own script then continued each level linearly across its cell of that mesh, found the chemical potential at 300 K, and averaged the number of open channels over the electrons' energies. The bulk's values are calculated likewise, along the same direction, with our tests' finer mesh and shorter step, which may still leave them a few per cent too high. The nominal thickness is that of a layer that holds the conductor's atoms at the bulk's mean volume for an atom. The adsorption energy is over the bare film and half of a molecule of N2, at 0 K and with no zero-point energy, so a negative one binds. 1 fΩ m² is 10⁻¹⁵ Ω m², and one quantum is 77.5 µS.", "structure_found_by": "It's a flat cut through the crystal. It keeps r²SCAN's bulk lattice along its plane, in the shortest repeat. PBEsol relaxed all its atoms, both as cut and from a shaken start with no symmetry. The shaken one ended no lower, to within 6 meV, so r²SCAN then relaxed the other. Longer repeats and other packings weren't searched, so it needn't be the lowest form, and a real film might reconstruct or break up. One N atom in each repeat was then set on the upper face at 6 places in turn, and the whole film was shaken and relaxed in PBEsol. Those ended up to 2.17 eV apart, and r²SCAN relaxed the lowest, in any symmetry that it nearly had and that cost it no energy. Other coverages, other orders and starts beneath the face weren't tried. The cover has one atom in each repeat of the bare film, or 2.6 per nm². It's perfectly ordered, so it changes the bands but scatters nothing. Its atoms lie 3.4 Å apart, in rows that are 11.5 Å apart and run at 0° to [010] and 90° to [001]. r²SCAN's relaxation has 0.1 eV of smearing, and k-points that span 40 Å or more. With those it also tried a start with parallel moments and one with mixed signs. The cell is 0.006 eV lower with moments, so it was relaxed again with them, and the other methods start from those. Each method's final run also started from larger moments, whose state is taken, with no further relaxation, if it's over 3 meV lower. Another magnetic order may be lower still.", "tests": "Our sums gave free electrons' exact conductance within 1% in one, two and three dimensions, but they can miscount at a node or a small gap, usually upwards, unless the mesh there is very fine. Several metals' bulk conductances are within about 1% of those that a second code, our DFT code, gave by another method, and CoSi's and CuAl2's within 3%. A finer mesh moved most tested bulks' by at most about 1%. In seven films, of Cu, Ru, Mo, NiAl, MoP, CoSi and NbAs, a cutoff of 600 eV, 5 Å more vacuum, denser k-points or a finer mesh for the bands moved r²SCAN's conductance by at most 1.1%, its excess energy by 0.4% and its work function by 0.03 eV (0.7%). ", "lab_check": "The conductance hasn't been checked against measurements. The work functions missed our check, on 24 clean faces of ten elements, in films of 1.5 nm or more, against Derry, Kern and Worth's recommended values (as arXiv:1902.07811 quotes them). On average r²SCAN's were 0.28 eV (5.9%) off, PBEsol's 0.20 eV (4.2%) and RPBE's 0.41 eV (8.7%), mostly too low, where our mark was 5%. Their changes between faces were 38 to 43% off, against a mark of 35%, though about 89% had the right sign.", "doubts": ["Some of these results are doubtful; see the notes after them."], "results": {"r²SCAN": {"ballistic_conductance_along": {"[010]": {"in_quanta_of_2e2_over_h_per_nm_of_width": 3.03, "per_area_of_the_cross_section_per_fOhm_m2": 0.35, "the_bulk's_per_fOhm_m2": 0.0568, "over_the_bulk's": 6.17, "over_the_bare_film's": 0.741, "quanta_with_the_chemical_potential_shifted_by_eV": {"-0.2": 2.7, "-0.1": 2.9, "+0.1": 2.68, "+0.2": 2.9}, "percent_in_the_up_spin": 40}, "[001]": {"in_quanta_of_2e2_over_h_per_nm_of_width": 1.99, "per_area_of_the_cross_section_per_fOhm_m2": 0.23, "the_bulk's_per_fOhm_m2": 0.0256, "over_the_bulk's": 8.98, "over_the_bare_film's": 0.832, "quanta_with_the_chemical_potential_shifted_by_eV": {"-0.2": 1.3, "-0.1": 1.67, "+0.1": 2.14, "+0.2": 1.96}, "percent_in_the_up_spin": 53}}, "density_of_states_at_the_chemical_potential_per_eV_and_atom_of_the_conductor": 0.603, "the_bulk's_density_of_states": 0.0444, "mean_of_the_two_faces'_work_functions_eV": 4.87, "adsorption_energy_eV_per_atom": -1.59, "moments_in_the_atoms'_spheres_muB": {"least": -0.1, "most": 0.36, "sum": 0.33}}, "PBEsol": {"lengths_scaled_by": 0.9912, "ballistic_conductance_along": {"[010]": {"in_quanta_of_2e2_over_h_per_nm_of_width": 4.05, "per_area_of_the_cross_section_per_fOhm_m2": 0.472, "the_bulk's_per_fOhm_m2": 0.0604, "over_the_bulk's": 7.82, "over_the_bare_film's": 0.973, "quanta_with_the_chemical_potential_shifted_by_eV": {"-0.2": 3.66, "-0.1": 3.75, "+0.1": 2.95, "+0.2": 2.92}}, "[001]": {"in_quanta_of_2e2_over_h_per_nm_of_width": 2.42, "per_area_of_the_cross_section_per_fOhm_m2": 0.282, "the_bulk's_per_fOhm_m2": 0.0272, "over_the_bulk's": 10.4, "over_the_bare_film's": 1.03, "quanta_with_the_chemical_potential_shifted_by_eV": {"-0.2": 1.11, "-0.1": 1.58, "+0.1": 2.19, "+0.2": 2.03}}}, "density_of_states_at_the_chemical_potential_per_eV_and_atom_of_the_conductor": 0.782, "the_bulk's_density_of_states": 0.0478, "mean_of_the_two_faces'_work_functions_eV": 4.86, "adsorption_energy_eV_per_atom": -1.59, "moments_in_the_atoms'_spheres_muB": "none"}, "RPBE": {"lengths_scaled_by": 1.0047, "ballistic_conductance_along": {"[010]": {"in_quanta_of_2e2_over_h_per_nm_of_width": 3.67, "per_area_of_the_cross_section_per_fOhm_m2": 0.422, "the_bulk's_per_fOhm_m2": 0.0584, "over_the_bulk's": 7.23, "over_the_bare_film's": 0.897, "quanta_with_the_chemical_potential_shifted_by_eV": {"-0.2": 3.35, "-0.1": 3.42, "+0.1": 2.74, "+0.2": 2.88}}, "[001]": {"in_quanta_of_2e2_over_h_per_nm_of_width": 2.29, "per_area_of_the_cross_section_per_fOhm_m2": 0.264, "the_bulk's_per_fOhm_m2": 0.0266, "over_the_bulk's": 9.92, "over_the_bare_film's": 0.964, "quanta_with_the_chemical_potential_shifted_by_eV": {"-0.2": 1.0, "-0.1": 1.45, "+0.1": 2.2, "+0.2": 1.98}}}, "density_of_states_at_the_chemical_potential_per_eV_and_atom_of_the_conductor": 0.764, "the_bulk's_density_of_states": 0.0503, "mean_of_the_two_faces'_work_functions_eV": 4.69, "adsorption_energy_eV_per_atom": -1.16, "moments_in_the_atoms'_spheres_muB": "none"}, "PBEsol+SOC": {"lengths_scaled_by": 0.9912, "ballistic_conductance_along": {"[010]": {"in_quanta_of_2e2_over_h_per_nm_of_width": 4.0, "per_area_of_the_cross_section_per_fOhm_m2": 0.467, "the_bulk's_per_fOhm_m2": 0.054, "over_the_bulk's": 8.64, "over_the_bare_film's": 0.984, "quanta_with_the_chemical_potential_shifted_by_eV": {"-0.2": 3.65, "-0.1": 3.7, "+0.1": 2.91, "+0.2": 2.89}}, "[001]": {"in_quanta_of_2e2_over_h_per_nm_of_width": 2.36, "per_area_of_the_cross_section_per_fOhm_m2": 0.275, "the_bulk's_per_fOhm_m2": 0.0248, "over_the_bulk's": 11.1, "over_the_bare_film's": 1.03, "quanta_with_the_chemical_potential_shifted_by_eV": {"-0.2": 1.11, "-0.1": 1.56, "+0.1": 2.2, "+0.2": 1.99}}}, "density_of_states_at_the_chemical_potential_per_eV_and_atom_of_the_conductor": 0.762, "the_bulk's_density_of_states": 0.0472}}, "agreement_on_the_conductance_per_area": {"[010]": {"range_across_methods_as_percent_of_their_mean": 29, "it_is": "above the bulk's in every method"}, "[001]": {"range_across_methods_as_percent_of_their_mean": 20, "it_is": "above the bulk's in every method"}}, "inside_the_film": {"about": "In r²SCAN. The shares of the conductance along [010] weigh each state by its projections on the atoms' spheres, which favour d orbitals.", "layers": 4, "spacings_of_the_top_layers_in_the_bulk_and_here_A": [[1.675, 1.63], [1.675, 1.743], [1.675, 1.549]], "the_cover": {"atoms_per_nm2": 2.6, "height_over_the_conductor's_highest_atom_A": 0.94, "bonds_within_1.25_times_its_shortest_A": {"Nb": [1.91, 2.19, 2.19]}, "percent_of_the_conductance": 2.5}, "percent_of_the_conductance_by_layer_from_the_top": [["Nb2P2", 30.6], ["Nb2P2", 17.0], ["Nb2P2", 20.0], ["Nb2P2", 29.9]]}, "structure_in_r²SCAN": {"repeat_A": [[3.3501, 0.0, 0.0], [0.0, 11.4742, 0.0]], "currents'_directions": {"[010]": [1.0, 0.0, 0.0], "[001]": [0.0, -1.0, 0.0]}, "atoms_A": [["P", -0.002, 1.79, 7.464], ["P", 1.673, 10.17, 7.515], ["Nb", -0.002, 8.36, 7.726], ["Nb", 1.673, 5.88, 7.71], ["P", 1.673, 7.583, 9.401], ["P", -0.002, 4.804, 9.19], ["Nb", 1.673, 2.838, 9.016], ["Nb", -0.002, -0.107, 9.003], ["P", -0.002, 1.881, 10.673], ["P", 1.673, 10.484, 10.799], ["Nb", -0.002, 8.505, 11.056], ["Nb", 1.673, 5.609, 11.052], ["P", 1.673, 7.488, 12.625], ["P", -0.002, 4.553, 12.568], ["Nb", 1.673, 2.604, 12.56], ["Nb", -0.002, 0.142, 12.348], ["N", -0.002, 1.621, 13.561]], "their_moments_muB": [0.0, 0.01, -0.1, 0.32, 0.0, -0.01, 0.03, 0.0, 0.0, 0.0, -0.02, 0.0, 0.0, 0.01, 0.0, 0.04, 0.0]}, "notes_on_the_results": {"doubts": ["It has moments in r²SCAN, unlike the bulk in these runs. r²SCAN tends to overestimate a metal's moments, so they may be too large or spurious.", "The methods differ by over half on the largest moment, which is part of their spread."]}, "run_times": ["r²SCAN relaxation of a bulk crystal, in VASP, 2 runs (4 atoms): 45 to 303 s each on 16 vCPUs (AMD EPYC, Intel Xeon).", "r²SCAN bands of a bulk crystal, in VASP (4 atoms): 7,764 s on 32 vCPUs (AMD EPYC).", "PBEsol relaxation of a bulk crystal, in VASP, 2 runs (4 atoms): 20 to 93 s each on 16 vCPUs (AMD EPYC).", "PBEsol bands of a bulk crystal, in VASP (4 atoms): 2,304 s on 32 vCPUs (AMD EPYC).", "RPBE relaxation of a bulk crystal, in VASP, 2 runs (4 atoms): 23 to 115 s each on 16 vCPUs (AMD EPYC).", "RPBE bands of a bulk crystal, in VASP (4 atoms): 3,705 s on 32 vCPUs (AMD EPYC).", "PBEsol bands with spin–orbit coupling of a bulk crystal, in VASP (4 atoms): 16,345 s on 32 vCPUs (Intel Xeon).", "PBEsol relaxation of a film, in VASP, 9 runs (16 to 17 atoms): 161 to 3,251 s each on 32 vCPUs (AMD EPYC, Intel Xeon).", "r²SCAN relaxation of a film, in VASP, 3 runs (16 to 17 atoms): 816 to 1,574 s each on 32 vCPUs (AMD EPYC).", "r²SCAN single point of a film, in VASP, 6 runs (16 to 17 atoms): 225 to 1,203 s each on 32 vCPUs (AMD EPYC).", "r²SCAN bands of a film, in VASP, 2 runs (16 to 17 atoms): 1,806 to 4,205 s each on 32 vCPUs (AMD EPYC).", "r²SCAN single point of a bulk crystal, in VASP (4 atoms): 216 s on 16 vCPUs (Intel Xeon).", "PBEsol bands of a film, in VASP (16 atoms): 1,101 s on 16 vCPUs (AMD EPYC).", "PBEsol single point of a bulk crystal, in VASP (4 atoms): 53 s on 16 vCPUs (Intel Xeon).", "RPBE bands of a film, in VASP, 2 runs (16 to 17 atoms): 464 to 1,276 s each on 32 vCPUs (AMD EPYC, Intel Xeon).", "RPBE single point of a bulk crystal, in VASP (4 atoms): 102 s on 16 vCPUs (AMD EPYC).", "PBEsol bands with spin–orbit coupling of a film, in VASP (16 atoms): 4,881 s on 16 vCPUs (Intel Xeon).", "PBEsol relaxation of a film, in VASP, which ended unfinished, 3 runs (17 atoms): 3,041 to 4,158 s each on 32 vCPUs (AMD EPYC).", "r²SCAN relaxation of a molecule, in VASP, 2 runs (2 atoms): 21 to 35 s each on 16 vCPUs (AMD EPYC).", "r²SCAN single point of a molecule, in VASP (2 atoms): 20 s on 16 vCPUs (AMD EPYC).", "PBEsol bands of a film, in VASP (17 atoms): 1,727 s on 32 vCPUs (AMD EPYC).", "PBEsol single point of a film, in VASP (17 atoms): 361 s on 32 vCPUs (AMD EPYC).", "PBEsol single point of a film, in VASP (16 atoms): 518 s on 16 vCPUs (AMD EPYC).", "PBEsol relaxation of a molecule, in VASP, 2 runs (2 atoms): 8 to 25 s each on 16 vCPUs (AMD EPYC, Intel Xeon).", "PBEsol single point of a molecule, in VASP (2 atoms): 11 s on 16 vCPUs (AMD EPYC).", "RPBE single point of a film, in VASP, 2 runs (16 to 17 atoms): 167 to 559 s each on 32 vCPUs (AMD EPYC, Intel Xeon).", "RPBE relaxation of a molecule, in VASP, 2 runs (2 atoms): 7 to 18 s each on 16 vCPUs (AMD EPYC, Intel Xeon).", "RPBE single point of a molecule, in VASP (2 atoms): 19 s on 16 vCPUs (AMD EPYC).", "PBEsol bands with spin–orbit coupling of a film, in VASP (17 atoms): 3,127 s on 32 vCPUs (Intel Xeon)."]}